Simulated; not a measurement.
{"property": "migration barrier of a dopant or an impurity", "host": "Ti", "host_structure": "hcp", "guest": "V", "defect": "V on a site of Ti, paired with a vacancy of Ti", "definition": "The highest point of the lowest path that was found on which the guest can travel without end in at least one direction, counted from the defect's lowest form (a form is a relaxed local minimum). As for diffusion in equilibrium, the path needn't pass through that form, though a guest that starts there has to get out of it first. Only paths on which the vacancy stays within 4.2 Å of the guest's site count, so the path has any way that the vacancy needs round the guest as well as their exchange. It leaves out the energy to form the vacancy.", "method": "Plane-wave PAW DFT in our DFT code, on the host's r²SCAN lattice, with the supercell fixed and all atoms free. Forms were relaxed from many starts and joined by climbing-image elastic bands, in r²SCAN at 420 eV, in 96 sites with 2×2×2 k-points. In all it took 13 relaxations and 13 bands in r²SCAN. r²SCAN's barrier is from single points on the deciding structures, at 520 eV with 4×4×3 k-points. The moments were free, from one start in which none was reversed. There is no zero-point, thermal, spin–orbit or added dispersion term.", "known_errors": "r²SCAN missed 10 measured activation energies of solutes in Cu and Al by 0.23 eV on average (at worst 0.56 too low). No other host was checked. The search can miss a lower form or path. A second one, with other random starts and twice the effort, moved 3 of 97 barriers by over 0.1 eV. VASP, on the same structures, came within 0.02 eV of 18 r²SCAN barriers of closed-shell defects in hosts with a gap, on average, and 0.11 at worst.", "doubts": ["Some of these results are doubtful; see the notes after them."], "migration_barrier_eV": {"r2SCAN": 0.5}, "r2SCAN_barrier_is_for_travel": "in all three dimensions, to within about 0.05 eV", "highest_hop_in_which_the_guest_moves": {"top_over_the_lowest_form_eV": {"r2SCAN": 0.5}, "top_over_its_own_lower_end_in_r2SCAN_as_relaxed_eV": 0.49}, "diffusion_by_thermal_vacancies": {"about": "The activation energy is the formation energy, less the binding (positive if they attract), plus the migration barrier, all in r²SCAN.", "r2SCAN_vacancy_formation_eV": 2.34, "r2SCAN_binding_of_the_lowest_pair_eV": 0.09, "r2SCAN_activation_energy_eV": 2.75}, "directions": {"about": "These are r²SCAN's as relaxed, and those by extent count from form A. Directions and planes are in the conventional cell, and stand for their equivalents, which together may span more dimensions than one path does. All but the lowest had a lighter search, and so are upper bounds.", "r2SCAN_barriers_by_extent_of_travel_eV": {"within the (0 0 1) plane": 0.5, "in all three dimensions": 0.51}}, "path": {"about": "Structures and energies here are r²SCAN's as relaxed, before the final single points, and energies count from form A. A letter stands for all of a form's copies by symmetry, and a hop may be taken either way. Up to five of the lowest forms are listed, with those on the path. Other atoms than those named may lie well off their sites.", "forms": {"A": {"r2SCAN_energy_eV": 0.0, "is": "V on a site of Ti, with a site of Ti empty 2.9 Å from its own. Nearest to the guest are 11 Ti at 2.81 to 2.97 Å."}, "B": {"r2SCAN_energy_eV": 0.02, "is": "V on a site of Ti, with a site of Ti empty 2.9 Å from its own. Nearest to the guest are 11 Ti at 2.77 to 3.12 Å."}, "C": {"r2SCAN_energy_eV": 0.02, "is": "V on a site of Ti, with a site of Ti empty 4.1 Å from its own. Nearest to the guest are 12 Ti at 2.78 to 3.00 Å."}}, "hops": [{"hop": 1, "between": ["A", "B"], "largest_moves": "Ti by 2.7 Å", "r2SCAN_energies_along_it_eV": [0.0, 0.08, 0.21, 0.38, 0.35, 0.21, 0.08, 0.02]}, {"hop": 2, "between": ["B", "B"], "largest_moves": "V by 3.1 Å", "r2SCAN_energies_along_it_eV": [0.02, 0.06, 0.28, 0.5, 0.5, 0.45, 0.21, 0.06, 0.02], "is_the_highest": true, "its_moments_or_occupations_change_on_the_way": true}, {"hop": 3, "between": ["A", "A"], "largest_moves": "Ti by 2.8 Å", "r2SCAN_energies_along_it_eV": [0.0, 0.11, 0.29, 0.29, 0.32, 0.24, 0.07, 0.0]}], "a_sequence_of_hops_that_repeats": [1, 2, 1, 3], "at_the_highest_saddle": "Nearest to the guest are 1 Ti at 2.43 Å and 7 Ti at 2.79 to 3.02 Å."}, "r2SCAN_as_relaxed_by_sites_in_the_supercell_eV": {"96": 0.5}, "structures": {"about": "The cells are the host's r²SCAN ones. The atoms are those within 4.5 Å of the guest, in Å from it, as r²SCAN relaxed them. The saddle needn't lie beside the lowest form.", "space_group": "P6_3/mmc (194)", "conventional_cell_ang": [[2.935, 0.0, 0.0], [-1.468, 2.542, 0.0], [0.0, 0.0, 4.639]], "supercell_ang": [[11.742, 0.0, 0.0], [-5.871, 10.168, 0.0], [0.0, 0.0, 13.918]], "lowest_form": ["V 0.00 0.00 0.00", "Ti -1.30 -0.97 2.30", "Ti 0.19 1.61 2.30", "Ti -2.82 -0.07 0.01", "Ti -1.35 2.48 0.01", "Ti 0.12 1.62 -2.32", "Ti -1.35 -0.91 -2.32", "Ti 1.57 -0.91 -2.24", "Ti 1.59 2.48 -0.02", "Ti -1.35 -2.61 -0.02", "Ti 2.97 -0.05 0.08", "Ti 1.53 -2.55 0.08", "Ti -2.79 1.61 2.32", "Ti -2.83 1.63 -2.31", "Ti 3.06 1.62 -2.32", "Ti 0.13 -3.46 -2.32", "Ti 0.07 -3.47 2.33", "Ti 3.04 1.68 2.33"], "highest_saddle": ["V 0.00 0.00 0.00", "Ti -2.06 -1.30 0.00", "Ti 1.23 0.59 2.44", "Ti 1.23 0.59 -2.44", "Ti -1.77 0.50 2.28", "Ti -1.77 0.50 -2.28", "Ti 2.62 1.39 0.00", "Ti -0.35 -1.96 2.27", "Ti -0.35 -1.96 -2.27", "Ti -3.17 1.41 0.00", "Ti -0.25 -3.64 0.00", "Ti -0.34 2.96 2.21", "Ti -0.34 2.96 -2.21", "Ti 2.51 -1.98 2.22", "Ti 2.51 -1.98 -2.22", "Ti 1.18 3.83 0.00", "Ti 4.01 -1.09 0.00", "Ti -1.84 3.89 0.00"]}, "notes_on_the_results": {"doubts": ["The search reached its limit of time before it had tried every likely hop, so a lower path is likelier than usual."]}, "warnings_in_any_run_including_those_set_aside": {"cutoff_below_recommended": "The cutoff of 420 eV is below the recommended 500 eV.", "changed_spin": "The magnetic moment of an atom or the cell changed by 0.3 Bohr magnetons between two SCF runs.", "cancelled_moments": "At image 1 and image 2: The cell lost its initial net magnetic moment because other atoms' moments oppose the ones you set.", "neb_electronic_states": "The barrier may be based on energies from two different electronic states."}, "run_times": ["a stretch of the search, which is many r²SCAN relaxations and elastic bands, in our DFT code, 5 runs (95 atoms): 6,109 to 8,976 s each on 32 vCPUs (AMD EPYC).", "r²SCAN single point, at the higher cutoff and on the finer mesh, in our DFT code, 6 runs (95 atoms): 767 to 1,046 s each on 16 vCPUs (AMD EPYC).", "r²SCAN single point, at the higher cutoff and on the finer mesh, in our DFT code, 6 runs (95 atoms): 490 to 769 s each on 32 vCPUs (AMD EPYC).", "r²SCAN relaxation and single point of a cell without the pair, in our DFT code, 3 runs (95 to 96 atoms): 350 to 1,503 s each on 16 vCPUs (AMD EPYC).", "r²SCAN relaxation and single point of a cell without the pair, in our DFT code (96 atoms): 891 s on 32 vCPUs (AMD EPYC)."]}